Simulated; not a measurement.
{"formula": "C5H12MgN2O9", "space_group": "P-1", "property": "spin–orbit splittings at the band edges", "method": {"name": "r²SCAN with spin–orbit coupling", "program": "dft", "known_error": "In our tests on 11 semiconductors with no atom heavier than tellurium, r²SCAN's split-off energies were typically 5% under the measured ones (in Carrier and Wei, arXiv:cond-mat/0403409), while its gaps are usually too narrow, and its spin splittings have had only one test against measurement (Sakano et al., arXiv:1205.3005)."}, "notes": ["The bands, and so the gap, were made self-consistent with spin–orbit coupling, with no atom moved.", "The crystal has an inversion, which with time reversal keeps every level twofold, so no band's spins are split.", "Coordinates of k are in the reciprocal axes of the conventional cell.", "The remaining notes are on the crystal's structure and ground state.", "In a crystal of molecules, the gap in r²SCAN+rVV10 was typically 35 to 45% narrower than by G₀W₀ in our tests."], "values": {"r²SCAN_gap_without_the_coupling_eV": 2.98, "r²SCAN_gap_with_the_coupling_eV": 2.98, "valence_top_at": "zone-boundary point k = (0, 0, 0.5)", "conduction_bottom_at": "zone-boundary point k = (0, 0.5, 0.5)", "valence_spin_splitting_meV": 0, "valence_spin_splitting_coefficient_α_eV_Å": 0, "conduction_spin_splitting_meV": 0, "conduction_spin_splitting_coefficient_α_eV_Å": 0}, "structure": {"cell": {"a": 6.93, "b": 8.279, "c": 10.063, "alpha": 80.31, "beta": 71.08, "gamma": 66.12}, "sites": [["N", "2i", 0.2433, 0.317, 0.1408], ["N", "2i", 0.2574, 0.4123, 0.9062], ["H", "2i", 0.1413, 0.6927, 0.5153], ["H", "2i", 0.1657, 0.6929, 0.6676], ["H", "2i", 0.1888, 0.9271, 0.5486], ["H", "2i", 0.2262, 0.7369, 0.0796], ["H", "2i", 0.2349, 0.839, 0.2522], ["H", "2i", 0.2487, 0.996, 0.13], ["H", "2i", 0.2738, 0.3835, 0.8063], ["H", "2i", 0.3085, 0.024, 0.5932], ["H", "2i", 0.3263, 0.3645, 0.5388], ["H", "2i", 0.3345, 0.8622, 0.7899], ["H", "2i", 0.3369, 0.0391, 0.8285], ["H", "2i", 0.5081, 0.3619, 0.6017], ["Mg", "2i", 0.2614, 0.1395, 0.3256], ["C", "2i", 0.2361, 0.477, 0.161], ["C", "2i", 0.2405, 0.497, 0.307], ["C", "2i", 0.2346, 0.6099, 0.0597], ["C", "2i", 0.2517, 0.2835, 0.0119], ["C", "2i", 0.2517, 0.5762, 0.9217], ["O", "2i", 0.0864, 0.7626, 0.5991], ["O", "2i", 0.2322, 0.6408, 0.3374], ["O", "2i", 0.2556, 0.9513, 0.2261], ["O", "2i", 0.2558, 0.3627, 0.3901], ["O", "2i", 0.2609, 0.0131, 0.5148], ["O", "2i", 0.2538, 0.1401, 0.9852], ["O", "2i", 0.2638, 0.681, 0.8166], ["O", "2i", 0.3543, 0.3805, 0.6243], ["O", "2i", 0.3924, 0.957, 0.7521]], "relaxed_in": "r²SCAN+rVV10", "starting_structure": "a measured one from the Crystallography Open Database"}, "ground_state": {"method": "r²SCAN+rVV10", "program": "dft", "energy_above_hull_meV_per_atom": 76, "magnetic_order": "none"}, "notes_on_the_results": {"notes": ["Without the coupling, neither edge is a threefold level that lies clear of the other bands, so no split-off energy is given."]}, "run_times": {"this_property": ["r²SCAN single point, 2 runs (58 atoms): 15 s (24 k-points) and 35 s (90 k-points) on 16 vCPUs (Intel Xeon).", "r²SCAN single point with band energies, 2 runs (58 atoms, 24 k-points): 13 s (bands at 94 k-points) and 15 s (bands at 29 k-points) on 16 vCPUs.", "r²SCAN+SOC single point with band energies (58 atoms, 24 k-points, with a search for the band edges over many further k-points): 47 s on 16 vCPUs (Intel Xeon).", "Together these used 33 vCPU-minutes."]}}